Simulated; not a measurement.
{"fragment": "CH3CH(CH3)NC(CH2)NCH(CH2)CH2", "formula": "C8H14N2", "face": "NiSi(010)", "about": "Part of a network of reactions for the thermal atomic layer deposition of NiSi on itself. The slab was cut from the crystal at rev-vdW-DF2's lattice (a = 5.156, b = 3.364, c = 5.600 Å), and is 6.7 Å thick, with its lowest 40% of atoms held and Ni and Si outermost. In rev-vdW-DF2 its surface energy is 16% above that of the lowest face that was tried, (111), at chemical potentials midway between those of the film's equilibria with its two neighbouring solids. In rev-vdW-DF2's tests of this slab with Cl, CO and an adatom, a finer k-mesh than the energies' moved an energy of adsorption by up to 0.01 eV (0.9%), a wider cell (where the site was the same) by 0.05 eV (3.9%), and more held layers by 0.03 eV (2.3%), where the percentages are of those energies' mean size. Large adsorbates in the wide cell also shift the top atoms sideways, by up to 0.5 Å, which those tests don't cover. ", "method": "Plane-wave PAW DFT. rev-vdW-DF2 made the structures and vibrations, from starts that learned potentials proposed, and r²SCAN+rVV10, optB88-vdW and RPBE are single points on those structures. optB88-vdW is close kin to rev-vdW-DF2, so their agreement shows little, and RPBE has no dispersion, so it binds large fragments too weakly. A star marks what is adsorbed. Each fragment is alone in its cell on a clean face, where a film that grows is crowded and rough. Energies are electronic, with no zero-point energy unless they say so. The slab is Ni60Si60, with its lowest 48 atoms held, in a cell of 1.73 nm² by 25 Å, with a dipole correction. Its k-mesh is 2×2 shifted for structures and 3×3 shifted for energies, which are extrapolated from a Gaussian smearing of 0.2 eV. Each energy had a search for lower electronic states. rev-vdW-DF2's also tested for a magnet, and the other methods have spin only where it found one. Free molecules and solids were relaxed in rev-vdW-DF2 too, in cells and meshes of their own, and each method has one cutoff for them and the slab. Atoms count as bonded within 1.22 times the sum of their covalent radii plus 0.1 Å, and hollows of different stacking aren't told apart. Wavenumbers are with the slab held still, so by the reduced mass the stretch of a bond to one of its atoms is too low, by up to about half where that atom is much the lighter.", "search": "The learned potential PET-MAD relaxed 112 starts, which were made by docking it at random sites. It then tried 96 changes to the lowest. Another learned potential relaxed 144 more starts. DFT relaxed 4 of the proposed structures.", "known_errors": ["Against 9 binding energies of H, O and small molecules on Ru, Rh and Ir, derived from measurements, the mean absolute error was 0.33 eV (29% of the mean size) in rev-vdW-DF2, 0.49 (43%) in r²SCAN+rVV10, 0.33 (29%) in optB88-vdW and 0.29 (25%) in RPBE. In rev-vdW-DF2, all of them were too strong. RPBE's error is mostly that of NH₃ and two alkanes, which it binds too weakly or not at all. In rev-vdW-DF2, 7 differences between them of over 0.2 eV (0.61 on average) were 25% off, and 100% had the right sign. So rev-vdW-DF2 missed our pass mark (0.2 eV and 25%, with differences under 50% off and 85% right in sign). Trends between faces are barely tested. No measured case had a halogen, a precursor or a large ligand, or was on Mo or a compound.", "A random 75 early fragments were searched again, about three times as hard and from another seed. In rev-vdW-DF2 that found a state over 0.1 eV lower (3% of a mean formation energy) in 6 of them, by at most 0.8 eV. The larger ones among them had had about 50 to 65 starts on PET-MAD, where later ones have 112."], "first_starts_that_became_something_else_on_PET-MAD": {"cyclo[CH(NC(CH2)(NCH(CH3)2))CH2CH2]*": 11, "cyclo[C(CH2)N(CH(CH3)2)CH2CH(CH2)N]*": 4, "CH3CH(CH3)NC(CH2)NC(CH2)CH2* + H*": 4, "cyclo[C(NCH(CH2)2)CH2N(CH(CH3)2)]*": 3, "others": 9}, "formation_energy_eV": {"reaction": "8 CH4(g) + 2 NH3(g) → CH3CH(CH3)NC(CH2)NCH(CH2)CH2* + 12 H2(g)", "rev-vdW-DF2": 5.46, "r²SCAN+rVV10": 6.07, "optB88-vdW": 5.38, "RPBE": 9.02, "range": "3.64 eV, 56% of their mean size (0.69 eV without RPBE)", "signs": "agree"}, "in_rev-vdW-DF2": {"bonded": "C to 1 Ni (×2); N to 1 Si (×2); C to 1 Si", "bonds_to_the_slab_Å": {"C1–Ni(s)": [2.18], "N5–Si(s)": [1.8], "C8–Ni(s)": [2.02], "C11–Si(s)": [1.92], "N14–Si(s)": [1.77]}, "own_bonds_Å": {"C1–C4": 1.4, "C4–N5": 1.36, "N5–C6": 1.48, "C6–C8": 1.53, "C6–C11": 1.54, "C4–N14": 1.42, "N14–C15": 1.47, "C15–C17": 1.53, "C15–C21": 1.53}, "bader_charge_e": -2.21, "bader_charges_e": {"C1": -0.14, "C4": 0.78, "N5": -1.42, "C6": 0.34, "C8": -0.2, "C11": -0.65, "N14": -1.41, "C15": 0.35, "C17": 0.01, "C21": 0.03}, "work_function_eV": {"clean": 5.02, "with_it": 4.37}, "d_band_centre_of_the_bonded_atoms_when_clean_eV": -1.77, "largest_move_of_a_slab_atom_Å": 0.33, "poses_and_their_eV_above_it_on_the_structures_mesh": [["C to 1 Ni (×2); N to 1 Si (×2); C to 1 Si", 0.0], ["C to 1 Ni (×2); N to 1 Si (×2); C to 1 Si", 0.07]], "structure_Å": "C1 0.00 0.00 2.17; H2 0.97 0.16 2.65; H3 -0.50 -0.94 2.39; C4 -0.76 1.14 1.86; N5 -2.10 1.19 1.63; C6 -3.11 0.33 2.29; H7 -2.91 0.41 3.38; C8 -4.47 0.97 1.99; H9 -5.28 0.29 2.29; H10 -4.58 1.92 2.55; C11 -3.07 -1.15 1.91; H12 -2.30 -1.69 2.50; H13 -4.03 -1.62 2.20; N14 -0.06 2.34 1.62; C15 -0.37 3.57 2.36; H16 -0.90 4.29 1.66; C17 0.95 4.22 2.78; H18 1.64 4.33 1.92; H19 0.77 5.22 3.20; H20 1.45 3.59 3.53; C21 -1.28 3.36 3.57; H22 -0.88 2.57 4.22; H23 -1.32 4.29 4.14; H24 -2.30 3.09 3.27; Ni(s) 0.67 -0.22 0.11; Si(s) -2.76 1.82 0.08; Ni(s) -4.97 1.54 0.12; Si(s) -2.76 -1.68 0.09; Si(s) 0.72 2.09 0.05"}, "run_times": ["a search for a fragment's poses with the learned potential PET-MAD (144 atoms): 1,883 s on 16 vCPUs (AMD EPYC).", "relaxations with a learned potential, and not DFT (144 atoms): 49 s on one shared H100.", "rev-vdW-DF2 relaxation of a slab, 5 runs (120 to 144 atoms): 128 to 1,486 s each on 16 vCPUs (AMD EPYC, Intel Xeon).", "rev-vdW-DF2 single point on a slab, with a search for lower electronic states, 3 runs (120 to 144 atoms): 95 to 746 s each on 16 vCPUs (AMD EPYC, Intel Xeon).", "r²SCAN+rVV10 single point on a slab, with a search for lower electronic states, 2 runs (120 to 144 atoms): 472 to 633 s each on 16 vCPUs (Intel Xeon).", "optB88-vdW single point on a slab, with a search for lower electronic states, 2 runs (120 to 144 atoms): 123 to 124 s each on 16 vCPUs (AMD EPYC).", "RPBE single point on a slab, with a search for lower electronic states, 2 runs (120 to 144 atoms): 92 to 119 s each on 16 vCPUs (AMD EPYC, Intel Xeon).", "rev-vdW-DF2 force constants of an adsorbate by finite differences in the DFT code, 4 runs (144 atoms): 1,245 to 3,857 s each on 16 vCPUs (AMD EPYC, Intel Xeon)."]}